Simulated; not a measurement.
{"formula": "Cu2In2Se3S", "space_group": "C2", "property": "point defect", "of": {"defect": "Se vacancy", "site": ["Se", "4c", 0.2502, 0.2362, 0.2175]}, "method": {"name": "DD-RSH-CAM supercell at one k-point, with the atoms held where r²SCAN left them after a search in PBEsol, and corrected for its size", "program": "VASP 6.6.1, with our DFT code for the band gap and the permittivities, and pydefect 0.10.1 for the correction", "known_error": "Seven anion vacancies' levels were 0.2 eV from measured ones on average."}, "notes": ["Those differ slightly, which adds to the error of any difference between the runs, and can by itself fail a check.", "The remaining notes are on the crystal's structure and ground state.", "r²SCAN puts Cu's and Ag's filled d levels too high, so such a compound's gap is typically 0.6 to 1.1 eV too narrow, and can close."], "caution": "Some of these results are doubtful; see the notes after them.", "values": {"host_band_gap_eV": 1.23, "stable_charges": [0], "transition_levels": []}, "structure": {"cell": {"a": 12.878, "b": 5.727, "c": 5.736, "beta": 116.42}, "sites": [["Cu", "4c", 0.118, 0, 0.8516], ["In", "4c", 0.1237, 0.4808, 0.3776], ["Se", "2a", 0, 0.7674, 0], ["Se", "4c", 0.2502, 0.2362, 0.2175], ["S", "2b", 0, 0.215, 0.5]], "relaxed_in": "r²SCAN", "starting_structure": "a calculated one, made by putting other elements into a structure from the Materials Project or the Crystallography Open Database and relaxing it with the learned potential PET-OMat"}, "ground_state": {"method": "r²SCAN", "program": "our DFT code", "energy_above_hull_meV_per_atom": 2, "magnetic_order": "none"}, "notes_on_the_results": {"notes": ["Charges from +2 to −2 were calculated, in a supercell of 48 atoms whose images lie 10.7 Å apart. There, at one mean-value k-point, away from Γ, VASP relaxed 14 defect structures with PBEsol, and then, with r²SCAN, the best at each charge that the defect held. A relaxation stops, often at its first step in the second functional, once it is predicted to gain under 4 meV more in the first or 8 meV in the second, and that gain is counted. One that runs out of steps may have up to 50 meV left. The size correction (after Kumagai and Oba) uses a static permittivity of 12.3 to 13.2 by axis, from our DFT code's perturbation theory with r²SCAN. That functional gives this crystal a direct gap of only 0.15 eV, so the permittivity is a rough one, from a coarse k-mesh that avoids the points of high symmetry. Of two sites it is on the one that is lowest at a charge of +2, by 0.39 eV in PBEsol. Its other charges were started only there, and on another site its levels may differ.", "VASP then ran DD-RSH-CAM on two of the defect's structures and on the perfect cell, with the atoms held. Those are the states that were stable in r²SCAN or might become so, and the hybrid hasn't tested any other charge. The valence-band top is the perfect cell's highest level, moved by r²SCAN's step from its k-point to the true top, and the gap of 1.2 eV is DD-RSH-CAM's by our DFT code. DD-RSH-CAM's share of exact exchange falls from 100% at short range to 8% at long range, which is the inverse of the crystal's electronic permittivity, and is half way between at 0.4 Å. In our tests DD-RSH-CAM gives Cu₂O its measured gap, but makes those of CuCl, CuBr and CuI 0.5 to 0.8 eV too wide.", "The defect is neutral at every Fermi level, with no level found in the gap. No positive state was found to be stable in the gap. No negative state was found to be stable in the gap (though the crossing (0/−1) lies only 0.48 eV inside the conduction band).", "Counting from the valence-band top, the study from r²SCAN's energies, in HSE06's gap of 0.9 eV, has no level in the gap.", "At a charge of 0, its 2 nearest Cu (at first 2.44 Å away) move about 0.5 Å outwards, and its 2 nearest In (at first 2.61 Å away) move about 0.5 Å inwards."]}, "run_times": {"this_property": ["Our DFT code, r²SCAN DFPT permittivity and Born charges with their ground state (8 atoms, 200 k-points, 10×10×10 k-mesh for the density and further k-points of its own for the field's response): 3.8 min on 16 vCPUs (AMD EPYC).", "Our DFT code, RPA@r²SCAN dielectric matrix at one q-point with its ground state (8 atoms, 4 k-points, 790 empty bands, 150 eV screening cutoff): 15 s on 16 vCPUs (AMD EPYC).", "Our DFT code, DD-RSH-CAM single point (8 atoms, 75 k-points): 88 s on 16 vCPUs (AMD EPYC).", "Our DFT code, r²SCAN single point (8 atoms, 48 k-points): 13 s on 4 vCPUs (AMD EPYC).", "Our DFT code, HSE06 single point, 2 runs (8 atoms, 75 k-points): 71 s to 1.7 min each on 16 vCPUs (AMD EPYC).", "Our DFT code, HSE06 single point with band energies (8 atoms, 75 k-points, bands at 5 k-points): 98 s on 16 vCPUs (AMD EPYC).", "Our DFT code, r²SCAN single point with band energies (8 atoms, 5×5×5 k-mesh, bands at 4 k-points): 17 s on 4 vCPUs (AMD EPYC).", "Our DFT code, r²SCAN DFPT permittivity and Born charges with their ground state (8 atoms, 50 k-points): 2.9 min on 16 vCPUs (AMD EPYC).", "Our DFT code, r²SCAN DFPT Γ-point phonons with their ground state (8 atoms, 50 k-points): 15 min on 16 vCPUs (AMD EPYC).", "pydefect, finite-size charge corrections, 13 runs: 2 to 4 s each on 4 vCPUs, summing to 32 s.", "Its runs, timed or not, include those on the perfect crystal, and the semilocal search for the defect's structures."]}}